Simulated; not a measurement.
{"series": "A molecule parts over two of the surface's atoms (the etchant: HCl; the proton's relay: none; the earlier steps: 1 × HCl on one anion; the atoms to which its halves are drawn: a cation and NH)", "what_changes": "the surface and its site", "about": "These values are gathered from the members' own records, and the series may have further members that aren't given here. A pair of members is compared in the methods that have both. The methods disagree on it if two put it in opposite orders, each by more than any stated margin, and it's otherwise too close to tell if one is within that margin. Signs are counted likewise. A percentage is null where the mean size is within the margin. Agreement between methods doesn't show that they're right.", "quantities": [{"quantity": "the largest rise on the whole way from the reactants to the products, any desorption included, in eV", "methods_and_checks": ["Plane-wave PAW DFT on slabs in VASP 6.6.1, with no zero-point terms. A learned potential proposed the structures, r²SCAN+rVV10 converged them, and any other method is a single point on those. This sort of step hasn't been checked against measurements. Where 17 saddles from the same search were set against experiments, mostly for small molecules on silicon and metals, r²SCAN+rVV10's energy from the gas was off by 0.38 eV on average (70% of their mean size), and too low in 16. These checks, and any counts of repeated searches, are from calculations in our DFT code, another code. The quickest 26 of 28 steps that were searched afresh in both codes had the same sort of outcome, though in one a search found only a part of the path. Their r²SCAN+rVV10 barriers and other energies differed by a mean 0.018 eV (under 2%), and by at most 0.05 eV but for two reaction energies (0.13 and 0.28 eV), whose searches probably found different products. The other 2 weren't compared. RPBE has no dispersion term, so can put a state that dispersion binds, as it does a large adsorbed molecule, far too high. The methods' agreement is therefore also counted without it."], "members": [{"member": "bare AlN(10-10); Al and NH", "note": "It counts from an adsorbed form off the path, and 0.35 eV of it in r²SCAN+rVV10 is only the rise from there to the path's start.", "r²SCAN+rVV10": 0.58, "HSE06-D3(BJ)": 0.57, "rev-vdW-DF2": 0.58, "RPBE": 0.58}, {"member": "bare GaN(10-10); Ga and NH", "note": "No path was found."}, {"member": "bare β-Si₃N₄(0001); Si and NH", "note": "No saddle was found. Its own record lists a doubt.", "r²SCAN+rVV10": 0.0}, {"member": "bare β-Si₃N₄(10-10); Si and NH", "note": "No path was found."}]}, {"quantity": "the adsorption energy, in eV", "methods_and_checks": ["Plane-wave PAW DFT on slabs in VASP 6.6.1, with no zero-point terms. A learned potential proposed the structures, r²SCAN+rVV10 converged them, and any other method is a single point on those. This sort of step hasn't been checked against measurements. Where 17 saddles from the same search were set against experiments, mostly for small molecules on silicon and metals, r²SCAN+rVV10's energy from the gas was off by 0.38 eV on average (70% of their mean size), and too low in 16. These checks, and any counts of repeated searches, are from calculations in our DFT code, another code. The quickest 26 of 28 steps that were searched afresh in both codes had the same sort of outcome, though in one a search found only a part of the path. Their r²SCAN+rVV10 barriers and other energies differed by a mean 0.018 eV (under 2%), and by at most 0.05 eV but for two reaction energies (0.13 and 0.28 eV), whose searches probably found different products. The other 2 weren't compared. RPBE has no dispersion term, so can put a state that dispersion binds, as it does a large adsorbed molecule, far too high. The methods' agreement is therefore also counted without it."], "members": [{"member": "bare AlN(10-10); Al and NH", "r²SCAN+rVV10": -0.96, "HSE06-D3(BJ)": -0.96, "rev-vdW-DF2": -0.88, "RPBE": -0.39}, {"member": "bare GaN(10-10); Ga and NH", "r²SCAN+rVV10": -0.82, "HSE06-D3(BJ)": -0.78, "rev-vdW-DF2": -0.72, "RPBE": -0.22}, {"member": "bare β-Si₃N₄(0001); Si and NH", "note": "Its own record lists a doubt.", "r²SCAN+rVV10": -0.78, "HSE06-D3(BJ)": -0.8, "rev-vdW-DF2": -0.69, "RPBE": -0.15}], "agreement": {"margin": 0.03, "all methods but RPBE": {"on_each_member's_sign": {"agree": 3, "disagree": 0}, "on_each_pair's_order": {"agree": 2, "disagree": 0, "too_close_to_tell": 1}}, "all methods": {"on_each_member's_sign": {"agree": 3, "disagree": 0}, "on_each_pair's_order": {"agree": 2, "disagree": 0, "too_close_to_tell": 1}}, "HSE06-D3(BJ) against r²SCAN+rVV10": {"on_each_member's_sign": {"agree": 3, "disagree": 0}, "on_each_pair's_order": {"agree": 2, "disagree": 0, "too_close_to_tell": 1}, "mean_difference": 0.00667, "mean_absolute_difference_as_percent_of_the_mean_size": 2.3, "mean_absolute_difference_in_changes_between_members_as_percent_of_their_mean_size": 33.3}, "rev-vdW-DF2 against r²SCAN+rVV10": {"on_each_member's_sign": {"agree": 3, "disagree": 0}, "on_each_pair's_order": {"agree": 2, "disagree": 0, "too_close_to_tell": 1}, "mean_difference": 0.09, "mean_absolute_difference_as_percent_of_the_mean_size": 10.5, "mean_absolute_difference_in_changes_between_members_as_percent_of_their_mean_size": 11.1}, "RPBE against r²SCAN+rVV10": {"on_each_member's_sign": {"agree": 3, "disagree": 0}, "on_each_pair's_order": {"agree": 3, "disagree": 0}, "mean_difference": 0.6, "mean_absolute_difference_as_percent_of_the_mean_size": 70.3, "mean_absolute_difference_in_changes_between_members_as_percent_of_their_mean_size": 33.3}}}, {"quantity": "the reaction energy, in eV", "methods_and_checks": ["Plane-wave PAW DFT on slabs in VASP 6.6.1, with no zero-point terms. A learned potential proposed the structures, r²SCAN+rVV10 converged them, and any other method is a single point on those. This sort of step hasn't been checked against measurements. Where 17 saddles from the same search were set against experiments, mostly for small molecules on silicon and metals, r²SCAN+rVV10's energy from the gas was off by 0.38 eV on average (70% of their mean size), and too low in 16. These checks, and any counts of repeated searches, are from calculations in our DFT code, another code. The quickest 26 of 28 steps that were searched afresh in both codes had the same sort of outcome, though in one a search found only a part of the path. Their r²SCAN+rVV10 barriers and other energies differed by a mean 0.018 eV (under 2%), and by at most 0.05 eV but for two reaction energies (0.13 and 0.28 eV), whose searches probably found different products. The other 2 weren't compared. RPBE has no dispersion term, so can put a state that dispersion binds, as it does a large adsorbed molecule, far too high. The methods' agreement is therefore also counted without it."], "members": [{"member": "bare AlN(10-10); Al and NH", "note": "Its path ends as Cl (on 1 Al) + *NH–H.", "r²SCAN+rVV10": -2.32, "HSE06-D3(BJ)": -2.37, "rev-vdW-DF2": -2.11, "RPBE": -1.71}, {"member": "bare GaN(10-10); Ga and NH", "note": "It ends as Cl (on 1 Ga) + *NH–H.", "r²SCAN+rVV10": -1.62, "HSE06-D3(BJ)": -1.68, "rev-vdW-DF2": -1.42, "RPBE": -1.05}, {"member": "bare β-Si₃N₄(0001); Si and NH", "note": "Its own record lists a doubt. Its path ends as Cl (on 1 Si) + *NH–H.", "r²SCAN+rVV10": -2.09, "HSE06-D3(BJ)": -2.15, "rev-vdW-DF2": -1.93, "RPBE": -1.38}, {"member": "bare β-Si₃N₄(10-10); Si and NH", "note": "Other bonds changed too, so its value isn't this step's."}], "agreement": {"margin": 0.03, "all methods but RPBE": {"on_each_member's_sign": {"agree": 3, "disagree": 0}, "on_each_pair's_order": {"agree": 3, "disagree": 0}}, "all methods": {"on_each_member's_sign": {"agree": 3, "disagree": 0}, "on_each_pair's_order": {"agree": 3, "disagree": 0}}, "HSE06-D3(BJ) against r²SCAN+rVV10": {"on_each_member's_sign": {"agree": 3, "disagree": 0}, "on_each_pair's_order": {"agree": 3, "disagree": 0}, "mean_difference": -0.0567, "mean_absolute_difference_as_percent_of_the_mean_size": 2.8, "mean_absolute_difference_in_changes_between_members_as_percent_of_their_mean_size": 1.4}, "rev-vdW-DF2 against r²SCAN+rVV10": {"on_each_member's_sign": {"agree": 3, "disagree": 0}, "on_each_pair's_order": {"agree": 3, "disagree": 0}, "mean_difference": 0.19, "mean_absolute_difference_as_percent_of_the_mean_size": 9.5, "mean_absolute_difference_in_changes_between_members_as_percent_of_their_mean_size": 7.1}, "RPBE against r²SCAN+rVV10": {"on_each_member's_sign": {"agree": 3, "disagree": 0}, "on_each_pair's_order": {"agree": 3, "disagree": 0}, "mean_difference": 0.63, "mean_absolute_difference_as_percent_of_the_mean_size": 31.3, "mean_absolute_difference_in_changes_between_members_as_percent_of_their_mean_size": 20.0}}}]}